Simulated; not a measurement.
{"formula": "Mg2MnF6", "space_group": "P-31m", "property": "Bader charges", "method": {"name": "r²SCAN+U (U = 1.7 eV on Mn), with Bader's analysis of the density", "program": "our DFT code", "known_error": "In our tests on over 100 crystals, our DFT code's and VASP's mean charges of an element differed by 0.01 e in the median, and by about 0.3 e at most, in perchlorates, where our DFT code's match a calculation with all the electrons."}, "notes": ["A Bader charge is not an oxidation state: in a salt it's usually smaller, and in an alloy it also counts how the atoms share the space.", "Our own script averages the atoms' charges, and gives any maximum of the density on a bond between two like atoms of a non-metal or metalloid to those atoms.", "The remaining notes are on the crystal's structure and ground state.", "In our tests on five chlorides and bromides, the gap in r²SCAN with a U was up to 1.5 eV too narrow. We have tested no fluoride, whose gap may be several eV too narrow.", "r²SCAN+U can choose the wrong magnetic order, or give one to a crystal that really has none."], "caution": "The crystal's structure or ground state is in some doubt; see the notes after the results.", "values": {"mean_charges_e": {"Mg": 1.79, "Mn": 1.68, "F": -0.88}, "mean_basin_volumes_Å3": {"Mg": 4.4, "Mn": 10.2, "F": 14.1}}, "structure": {"cell": {"a": 5.127, "c": 4.545}, "sites": [["Mg", "2c", "1/3", "2/3", 0], ["Mn", "1b", 0, 0, 0.5], ["F", "6k", 0.3454, 0, 0.2315]], "relaxed_in": "r²SCAN+U (U = 1.7 eV on Mn)", "starting_structure": "a calculated one from the Alexandria database"}, "ground_state": {"method": "r²SCAN+U", "program": "our DFT code", "energy_above_hull_meV_per_atom": 23, "magnetic_order": "antiferromagnetic", "kind_of_order_is_decided_in_this_method": false}, "notes_on_the_results": {"notes": ["The remaining notes are on the crystal's structure and ground state.", "The magnetic order is undecided, since the lowest states are too close to rank with confidence.", "The gap depends on the order: in r²SCAN+U and on the same k-points, another state, with a net moment of 5.0 μB per formula unit, has a gap that is 0.42 eV narrower."]}, "run_times": {"this_property": ["Our DFT code, r²SCAN+U single point with Bader charges (18 atoms, 256 k-points, spin-polarised): 12 s on 16 vCPUs (AMD EPYC)."]}}